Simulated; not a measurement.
{"film": "amorphous In–Zn oxide (In:Zn = 1:1)", "defect": "one H in an oxygen vacancy", "method": "Plane-wave PAW DFT in VASP 6.6.1, with the potentials In_d, Ga_d_GW, Zn, O and H, at 450 eV, in a periodic amorphous cell of about 72 metal atoms, made self-consistent at the one k-point (¼, ¼, ¼). Each run begins with a rough one in PBEsol, which in a charged cell gives a BRMIX warning, as it starts from neutral atoms. Every run is a single point at a structure that r²SCAN relaxed in our DFT code, in a cell that a learned potential had quenched. A defect's structure is a minimum from a search about one site. It needn't be the lowest there, nor its charge the stable one. The cell has one defect for about 100 O, and a uniform background cancels any charge. Its O are matched to the perfect film's by the least movement, which also names any vacant site, and a distance from the defect is from the nearest of that site and its H. r²SCAN and LAK are meta-GGAs, and HSE06 is a screened hybrid. A quadrupole coupling, as NMR sees it, is C_Q = eQV_zz/h, where V_zz is the largest principal value in size of the electric field gradient at the nucleus, with the atoms at rest and no spin. η is that tensor's asymmetry, from 0 to 1, and near 1 the sign of C_Q means little. Q is 2.85783 for ²H, −25.58 for ¹⁷O, 772 for ¹¹⁵In, 107 for ⁷¹Ga and 122 for ⁶⁷Zn, in mb (Pyykkö, Mol. Phys. 116, 1328, 2018), the last good to 8%. The cores are frozen, so their polarisation is left out. The atoms described are any H, any hydroxyl's O, the nearest metal to any H on metal and, where electrons are trapped, the nearby metal or pair of metals whose spheres gain most s electrons in r²SCAN. Beside an H, those must also match the metals that hold the electrons in our DFT code. If that leaves no O or no metal, the most changed one is added, which is that within 4 Å whose 1s level the defect moves most, up or down. In, Ga and Zn count as bonded to O within 2.65, 2.35 and 2.5 Å, and to H within 2.45, 2.2 and 2.25, and H to O within 1.3.", "film's_making": "The film is modelled by 7 cubic, periodic and stoichiometric cells of 162 atoms, with no surface and no hydrogen of their own. A learned potential cooled each from a melt, at 10 K/ps from 1,900 to 700 K, at no pressure. 5 more of this film's cells were dropped for beginning to crystallise. r²SCAN relaxed the cells to zero pressure, though a cube keeps a shear stress of about 1 GPa, and aged them: it put a vacancy (neutral, and +2) or a proton at each O, or a hydride beside each metal atom, relaxed, undid that and relaxed again, and kept any form that was over 0.04 eV lower with no O–O or metal–metal bond. A wider search can still find lower ones. A sputtered or ALD film isn't made so, and its structure may differ.", "known_errors": "Against PySCF's r²SCAN with all electrons in 11 small molecules, the gradients at In, Ga and Zn were on average 10 to 12% too small with the usual potentials, and 2 to 4% with semicore ones, which free the next s and p shells. With either they were about 4% too small at O, and 3% too large at H. In four cells of amorphous InGaZnO₄, semicore potentials raised In's by 10%, Ga's by 9% and Zn's by 4%. No value here is corrected for that. In five defects' cells with the usual potentials, a cutoff of 600 eV or four k-points moved an element's in r²SCAN by under 1% on average. No larger cell was tried, and no second code has repeated a film.", "lab_check": "Against seven measured couplings of Zn, Ga and O in crystalline oxides and hydroxides, r²SCAN's median miss was 20%, which misses our bar of 15%, LAK's 20% and HSE06's 18%. r²SCAN's were 20 to 26% too small at three Ga, 43% at the one Zn, and up to 17% too large at three O. With semicore potentials, which we tried afterwards, its median miss was 18%. We found none at In or H, or in a film.", "series": "Quadrupole couplings: single H atoms in oxygen vacancies in amorphous In–Zn oxide (In:Zn = 1:1)", "cell": {"name": "cell 7, site 131", "atoms_with_no_defect": "In36 Zn36 O90", "side_Å": 12.81, "film's_density_g/cm³": 6.32}, "charge": "+1", "hydrogen_is": "H on metal", "metals_about_the_vacant_site_in_the_perfect_film": "In3Zn", "atoms_within_4_Å_of_the_defect_or_described_below,_by_their_numbers_in_this_cell,_xyz_in_Å": "the vacant site: 0.16 -0.02 -0.35; H 161: 0.00 0.00 0.00; Zn 40: -0.97 1.33 0.04; In 5: 1.13 -0.13 1.61; In 28: -1.19 -0.66 -2.06; O 109: 2.68 0.21 0.05; O 100: 0.58 0.14 -3.06; In 24: 2.33 0.61 -1.98; O 126: 1.40 -2.21 1.05; O 145: -2.15 1.15 -1.50; O 121: -2.50 0.85 1.12; In 25: -0.42 -2.85 0.18; O 114: 0.15 -2.51 -1.85; O 157: -0.18 0.78 3.00; O 113: -2.30 -2.08 -0.67; O 153: -0.39 3.16 0.15; O 117: -1.48 -2.13 1.92; Zn 57: 3.01 -1.71 -0.09; O 134: 2.03 2.62 -1.65; O 86: 2.05 2.22 1.76; O 135: 2.91 -1.58 -2.06; In 10: -3.21 -1.18 1.11; In 3: 1.72 3.43 0.16; O 78: 2.87 -0.22 2.73", "nuclei": [{"nucleus": "²H of atom 161", "is": "an H on metal", "neighbours_(and_how_many_O_each_metal_has)": "Zn at 1.65 Å (3 O), In at 1.97 Å (5 O); nearest O at 2.69 and 2.82 Å", "C_Q_MHz": {"r²SCAN": 0.044, "LAK": 0.045, "HSE06": 0.045}, "η": {"r²SCAN": 0.83, "LAK": 0.83, "HSE06": 0.85}}, {"nucleus": "¹⁷O of atom 109", "is": "the most changed O within 4 Å", "neighbours_(and_how_many_O_each_metal_has)": "Zn at 1.95 Å (4 O), In at 2.09 Å (5 O), In at 2.16 Å (6 O), In at 2.23 Å (5 O)", "from_the_defect_Å": 2.56, "in_the_perfect_film": "Zn at 1.93 Å (4 O), In at 2.07 Å (6 O), In at 2.08 Å (6 O), In at 2.29 Å (6 O)", "moved_from_there_Å": 0.21, "in_the_perfect_film_in_r²SCAN": {"C_Q_MHz": 2.24, "η": 0.87}, "C_Q_MHz": {"r²SCAN": -1.77, "LAK": -1.62, "HSE06": -1.94}, "η": {"r²SCAN": 0.83, "LAK": 0.86, "HSE06": 0.82}}, {"nucleus": "⁶⁷Zn of atom 40", "is": "the nearest metal to an H on metal", "neighbours": "O at 1.92, 1.94 and 1.95 Å; H at 1.65 Å; nearest metal In at 2.90 Å", "from_the_defect_Å": 1.65, "in_the_perfect_film": "O at 1.93, 1.93, 1.95 and 2.00 Å; nearest metal Zn at 2.86 Å", "moved_from_there_Å": 0.29, "in_the_perfect_film_in_r²SCAN": {"C_Q_MHz": 16.9, "η": 0.45}, "C_Q_MHz": {"r²SCAN": -12.2, "LAK": -12.3, "HSE06": -12.3}, "η": {"r²SCAN": 0.44, "LAK": 0.45, "HSE06": 0.52}}], "other_atoms_within_4_Å": {"columns": "the atom (and its neighbours), its distance from the defect in Å, C_Q in MHz in the perfect film in r²SCAN, the same here in r²SCAN, LAK and HSE06, and η here in r²SCAN", "rows": ["In 5 (5 O and 1 H, was 6 O) 1.97 253 253 250 265 0.27", "In 28 (5 O, was 6 O) 2.27 -175 -158 -157 -172 0.60", "O 100 (In4) 2.75 1.52 -2.44 -2.29 -2.56 0.79", "In 24 (5 O, was 6 O) 2.79 281 173 172 180 0.15", "O 126 (In2Zn2) 2.82 1.70 1.61 -1.44 1.75 0.89", "O 145 (In2Zn, was In2Zn2) 2.83 5.25 -4.78 -4.57 -5.13 0.86", "O 121 (In3Zn) 2.87 -1.61 1.08 1.00 1.21 0.42", "In 25 (5 O) 2.88 -77 78 78 84 0.51", "O 114 (In2Zn2) 2.91 3.05 3.30 3.13 3.48 0.92", "O 157 (In3Zn) 3.11 -2.83 -3.02 -2.81 -3.24 0.31", "O 113 (In4) 3.17 -3.13 -3.49 -3.34 -3.61 0.48", "O 153 (InZn3) 3.19 -1.96 -1.21 -1.23 -1.19 0.39", "O 117 (In3) 3.22 4.61 4.41 4.05 4.71 0.25", "Zn 57 (4 O) 3.32 -16.1 -17.1 -17.4 -17.9 0.93", "O 134 (In3) 3.49 5.79 5.69 5.26 5.99 0.47", "O 86 (In3Zn) 3.50 2.83 3.23 2.91 3.42 0.74", "O 135 (In2Zn2) 3.59 1.62 1.67 1.57 1.76 0.81", "In 10 (6 O) 3.60 228 231 229 245 0.27", "In 3 (4 O) 3.82 289 273 270 290 0.29", "O 78 (In2Zn2) 3.97 2.60 2.75 2.59 2.92 0.59"]}, "run_times": ["r²SCAN ground state, with core levels and field gradients, in VASP, 2 runs (162 atoms): 517 to 746 s each on 16 vCPUs (AMD EPYC, Intel Xeon).", "LAK ground state, with core levels and field gradients, in VASP (162 atoms): 608 s on 16 vCPUs (Intel Xeon).", "HSE06 ground state, with core levels and field gradients, in VASP (162 atoms): 2,355 s on 16 vCPUs (AMD EPYC)."]}